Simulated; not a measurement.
{"formula": "MnAl5", "space_group": "P6_322", "property": "electric field gradients and quadrupole couplings", "method": {"name": "r²SCAN", "program": "dft", "known_error": "In our tests on 74 crystals, none a known magnet or with a U, 83 quadrupole couplings lay typically 10% from the measured ones, but small ones can be far off, and in four salts with nearly degenerate d orbitals Fe's Mössbauer splittings were mostly 1.6 to 3 times too large."}, "notes": ["The gradients are for atoms at rest. Vzz is the tensor's principal value of largest size. A coupling is the size of eQVzz/h, for the isotope's tabulated quadrupole moment Q (Stone, IAEA, INDC(NDS)-0833, 2021). A site's number counts its element's sites in the structure's order.", "The gradients are those of the magnetic state, whose order, uneven filling of the orbitals or slight distortion can give a site a gradient or an asymmetry that the structure's symmetry forbids. Where it makes a site's atoms differ, the largest is given. An NQR line leaves out the hyperfine field of that order, which would split it.", "The remaining notes are on the crystal's structure and ground state.", "r²SCAN can give a metal moments that are too large, or that the real one lacks, and can choose the wrong order."], "caution": "Some of these results are doubtful; see the notes after them.", "structure": {"cell": {"a": 4.81, "c": 8.942}, "sites": [["Mn", "2c", "1/3", "2/3", 0.25], ["Al", "2b", 0, 0, 0.25], ["Al", "2d", "1/3", "2/3", 0.75], ["Al", "6g", 0.6592, 0, 0]], "relaxed_in": "r²SCAN", "starting_structure": "a calculated one from the Open Quantum Materials Database"}, "values": {"sites": {"Mn": {"Vzz_1e21_V_per_m2": 1.35, "asymmetry": 0.03, "isotope": "55Mn", "quadrupole_coupling_size_MHz": 10.7, "highest_NQR_line_MHz": 3.22}, "Al1": {"Vzz_1e21_V_per_m2": 1.53, "asymmetry": 0.22, "Vzz_axis": "along c", "isotope": "27Al", "quadrupole_coupling_size_MHz": 5.41, "highest_NQR_line_MHz": 1.61}, "Al2": {"Vzz_1e21_V_per_m2": -0.32, "asymmetry": 0.5, "Vzz_axis": "at 46° to its shortest bond (to Al)", "isotope": "27Al", "quadrupole_coupling_size_MHz": 1.15, "highest_NQR_line_MHz": 0.329}, "Al3": {"Vzz_1e21_V_per_m2": -1.23, "asymmetry": 0.26, "isotope": "27Al", "quadrupole_coupling_size_MHz": 4.36, "highest_NQR_line_MHz": 1.29}}}, "ground_state": {"method": "r²SCAN", "program": "dft", "energy_above_hull_meV_per_atom": 43, "magnetic_order": "antiferromagnetic"}, "notes_on_the_results": {"notes": ["By Löwdin's projections, Al1's p orbital along the axis of Vzz holds 0.62 electrons, and the two across it 0.77 each on average; Al2's p orbital along the axis of Vzz holds 0.79 electrons, and the two across it 0.74 each on average; Al3's p orbital along the axis of Vzz holds 0.81 electrons, and the two across it 0.68 each on average. These counts move charge from anions to cations, so they compare only between sites with like neighbours, and to about 0.03 electron. In our tests an imbalance of under 0.2 electron followed the gradient poorly.", "At Mn, a coarser mesh of k-points may change the gradient by up to a quarter, or by 0.04 × 10²¹ V/m² where it is small.", "The remaining notes are on the crystal's structure and ground state.", "In its magnetic order, a distortion strains the crystal by up to 0.8% and shifts atoms by up to 0.01 Å, which is averaged out in the structure that is given."]}, "run_times": {"this_property": ["r²SCAN single point with electric field gradients, 2 runs (24 atoms, spin-polarised): 36 s (270 k-points) and 52 s (540 k-points) on 16 vCPUs (AMD EPYC).", "r²SCAN single point (24 atoms, 324 k-points, spin-polarised): 54 s on 16 vCPUs (AMD EPYC).", "Together these used 38 vCPU-minutes."]}}